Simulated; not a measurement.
{"formula": "La3S4", "space_group": "I-43d", "property": "the elastic constants, and the bulk, shear and Young's moduli", "method": {"name": "small strains, starting from the crystal as relaxed in r²SCAN+rVV10", "program": "our DFT code", "run_in": "r²SCAN+rVV10", "as_run": ["Our DFT code strained the relaxed crystal, in r²SCAN+rVV10."], "in_general": "The cell is strained slightly along each independent direction, its atoms are relaxed, and the elastic constants are read from the stresses, in the ground state's own method and magnetic order. The moduli are Hill's means for a dense polycrystal at 0 K. They say how a perfect crystal gives at first, and nothing of when it yields or breaks. Our DFT code, VASP or ABINIT gives the forces and stresses, and our own scripts fit the constants to them. Outside our DFT code they also relax the atoms, and they correct VASP's stress for its cutoff."}, "notes": ["Our DFT code strained the relaxed crystal, in r²SCAN+rVV10."], "caution": "Some of these results are doubtful; see the notes after them.", "structure": {"cell": {"a": 8.719}, "sites": [["La", "12a", 0.375, 0, 0.25], ["S", "16c", 0.0751, 0.0751, 0.0751]], "relaxed_in": "r²SCAN+rVV10", "starting_structure": "a measured one from the Crystallography Open Database"}, "values": {"bulk_modulus_in_GPa": 83, "shear_modulus_in_GPa": 31, "Young's_modulus_in_GPa": 83}, "notes_on_the_results": {"notes": ["Elastic constants in GPa (atoms relaxed under strains of about 2%): C₁₁ = 124, C₁₂ = 63.4, C₄₄ = 32.0.", "A polycrystal, by Hill's mean: bulk modulus 83.5 GPa, shear modulus 31.2 GPa, Young's modulus 83.2 GPa, Poisson's ratio 0.33.", "A strain moves atoms by up to 0.07 Å, so a constant may depend on the strain's size."]}, "run_times": {"this_calculation": ["Our DFT code, r²SCAN+rVV10 relaxation in a fixed cell for the elastic constants, 3 runs (14 atoms, 9×9×9 k-mesh): from 17 s (1 step) to 2.7 min (7 steps) on 16 vCPUs, summing to 5.4 min.", "Our DFT code, r²SCAN+rVV10 single point for the elastic constants (14 atoms, 9×9×9 k-mesh): 10 s on 16 vCPUs (AMD EPYC).", "Together these used 89 vCPU-minutes."]}}